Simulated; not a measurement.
{"formula": "Bi3TeO7", "space_group": "C222_1", "property": "phonon spectrum", "method": {"name": "harmonic phonons by finite displacements in r²SCAN", "program": "Our DFT code for the forces and phonopy 4.13 for the interpolation, with our own scripts for the force constants and sums", "known_error": "In our tests of r²SCAN, 11 of 136 crystals with a measured structure had an imaginary mode, and in 7 crystals whose lowest mode was at 20i to 73i cm⁻¹, VASP's lay within 9 cm⁻¹ of it."}, "notes": ["The force constants are from frozen waves at 6 distinct wavevectors, on a superlattice that is at least 13 Å across.", "The electrons are smeared by 0.15 eV, which weakens any anomaly that comes from the Fermi surface.", "The zone's boundary is listed only where a wave doubles the cell.", "In a metal an imaginary mode can depend on the functional: in our test on a compound without moments, one of about 70i cm⁻¹ in r²SCAN was a real 75 in PBEsol.", "The k-points can move a metal's low modes far: in our tests a denser mesh raised one by half in one metal, and made a large imaginary one real in another.", "The dispersion's lines are in the reciprocal axes of the conventional cell, and run from Γ up to the wave that doubles the primitive cell. A point with * is interpolated, which is least sure for the lowest branches, and can make a real mode imaginary.", "A negative frequency is an imaginary one.", "Wavevectors q are in the reciprocal axes of the conventional cell. After ≡ comes the shortest equivalent one.", "The vibrations are calculated without spin–orbit coupling, which can shift them with such heavy atoms."], "caution": "Some of these results are doubtful; see the notes after them.", "values": {"has_imaginary_modes": true, "most_imaginary_frequency_cm-1": -643, "most_imaginary_at": "Γ", "highest_frequency_cm-1": 598, "optical_frequencies_at_gamma_cm-1": [-643, -167, -108, -82, 36, 52, 53, 59, 61, 63, 71, 76, 85, 91, 92, 100, 109, 116, 122, 126, 139, 142, 146, 162, 167, 168, 171, 175, 188, 193, 203, 207, 207, 219, 229, 235, 243, 250, 253, 266, 272, 289, 293, 301, 302, 318, 327, 330, 335, 337, 353, 382, 400, 402, 433, 435, 444, 453, 495, 505, 526, 572, 598], "frequencies_at_zone_boundary_cm-1": {"q = (1/2, 1/2, 0)": [-639, -195, -167, -99, -74, -68, -56, 42, 50, 52, 54, 62, 65, 78, 82, 83, 86, 88, 99, 100, 110, 110, 113, 129, 137, 138, 147, 152, 154, 158, 171, 180, 188, 198, 204, 208, 214, 222, 226, 247, 250, 251, 269, 275, 276, 294, 301, 316, 323, 329, 330, 357, 362, 366, 380, 386, 400, 426, 430, 449, 475, 491, 502, 523, 566, 580], "q = (1, 0, 0) ≡ (0, 1, 0)": [-626, -227, -178, -140, -92, -84, 33, 44, 56, 58, 60, 62, 68, 73, 74, 77, 81, 84, 96, 98, 112, 116, 129, 130, 138, 138, 140, 143, 151, 156, 162, 171, 189, 193, 200, 203, 224, 228, 238, 240, 244, 257, 260, 278, 279, 291, 298, 310, 313, 313, 326, 339, 343, 381, 384, 400, 411, 440, 444, 447, 451, 483, 519, 531, 556, 574], "q = (1, 0, 1/2) ≡ (0, 1, 1/2)": [-365, -365, -83, -83, 32, 32, 50, 50, 66, 66, 71, 71, 73, 73, 84, 84, 97, 97, 105, 105, 118, 118, 128, 128, 133, 133, 147, 147, 159, 159, 181, 181, 187, 187, 204, 204, 224, 224, 239, 239, 263, 263, 272, 272, 285, 285, 306, 306, 330, 330, 334, 334, 348, 348, 391, 391, 423, 423, 458, 458, 464, 464, 517, 517, 544, 544], "q = (1/2, 1/2, 1/2)": [-360, -360, -92, -92, -70, -70, 49, 49, 51, 51, 66, 66, 77, 77, 90, 90, 95, 95, 107, 107, 120, 120, 124, 124, 143, 143, 150, 150, 172, 172, 182, 182, 199, 199, 210, 210, 230, 230, 244, 244, 252, 252, 265, 265, 284, 284, 302, 302, 322, 322, 344, 344, 365, 365, 378, 378, 425, 425, 445, 445, 461, 461, 526, 526, 546, 546], "q = (0, 0, 1/2)": [-321, -321, -104, -104, 34, 34, 44, 44, 51, 51, 60, 60, 72, 72, 88, 88, 89, 89, 102, 102, 110, 110, 134, 134, 142, 142, 158, 158, 172, 172, 191, 191, 204, 204, 216, 216, 230, 230, 246, 246, 250, 250, 264, 264, 281, 281, 294, 294, 308, 308, 319, 319, 363, 363, 398, 398, 401, 401, 440, 440, 462, 462, 533, 533, 548, 548]}, "dispersion_cm-1": {"(ζ, 0, 0)": {"ζ = 0": [-643, -167, -108, -82, 0, 0, 0, 36, 52, 53, 59, 61, 63, 71, 76, 85, 91, 92, 100, 109, 116, 122, 126, 139, 142, 146, 162, 167, 168, 171, 175, 188, 193, 203, 207, 207, 219, 229, 235, 243, 250, 253, 266, 272, 289, 293, 301, 302, 318, 327, 330, 335, 337, 353, 382, 400, 402, 433, 435, 444, 453, 495, 505, 526, 572, 598], "ζ = 1/2*": [-637, -206, -170, -100, -90, -67, -23, 35, 39, 48, 53, 65, 67, 74, 82, 83, 92, 98, 98, 106, 107, 115, 117, 123, 129, 142, 148, 152, 157, 169, 171, 176, 190, 201, 204, 213, 216, 225, 230, 232, 248, 263, 273, 277, 281, 287, 299, 308, 320, 324, 329, 352, 359, 374, 377, 385, 407, 417, 426, 460, 475, 492, 515, 525, 566, 568], "ζ = 1": [-626, -227, -178, -140, -92, -84, 33, 44, 56, 58, 60, 62, 68, 73, 74, 77, 81, 84, 96, 98, 112, 116, 129, 130, 138, 138, 140, 143, 151, 156, 162, 171, 189, 193, 200, 203, 224, 228, 238, 240, 244, 257, 260, 278, 279, 291, 298, 310, 313, 313, 326, 339, 343, 381, 384, 400, 411, 440, 444, 447, 451, 483, 519, 531, 556, 574]}, "(0, ζ, 0)": {"ζ = 0": [-643, -167, -108, -82, 0, 0, 0, 36, 52, 53, 59, 61, 63, 71, 76, 85, 91, 92, 100, 109, 116, 122, 126, 139, 142, 146, 162, 167, 168, 171, 175, 188, 193, 203, 207, 207, 219, 229, 235, 243, 250, 253, 266, 272, 289, 293, 301, 302, 318, 327, 330, 335, 337, 353, 382, 400, 402, 433, 435, 444, 453, 495, 505, 526, 572, 598], "ζ = 1/2*": [-636, -169, -125, -105, -85, -39, 28, 30, 40, 56, 59, 64, 64, 72, 79, 82, 88, 89, 90, 92, 104, 111, 122, 126, 128, 144, 144, 153, 161, 168, 168, 176, 188, 193, 197, 218, 218, 220, 240, 246, 250, 259, 261, 275, 284, 290, 297, 301, 312, 315, 327, 336, 341, 371, 382, 401, 403, 433, 445, 450, 468, 485, 513, 525, 569, 580], "ζ = 1": [-626, -227, -178, -140, -92, -84, 33, 44, 56, 58, 60, 62, 68, 73, 74, 77, 81, 84, 96, 98, 112, 116, 129, 130, 138, 138, 140, 143, 151, 156, 162, 171, 189, 193, 200, 203, 224, 228, 238, 240, 244, 257, 260, 278, 279, 291, 298, 310, 313, 313, 326, 339, 343, 381, 384, 400, 411, 440, 444, 447, 451, 483, 519, 531, 556, 574]}, "(0, 0, ζ)": {"ζ = 0": [-643, -167, -108, -82, 0, 0, 0, 36, 52, 53, 59, 61, 63, 71, 76, 85, 91, 92, 100, 109, 116, 122, 126, 139, 142, 146, 162, 167, 168, 171, 175, 188, 193, 203, 207, 207, 219, 229, 235, 243, 250, 253, 266, 272, 289, 293, 301, 302, 318, 327, 330, 335, 337, 353, 382, 400, 402, 433, 435, 444, 453, 495, 505, 526, 572, 598], "ζ = 1/4*": [-553, -135, -101, -90, 25, 28, 42, 49, 52, 53, 57, 65, 67, 72, 78, 83, 90, 93, 103, 106, 112, 118, 126, 136, 139, 144, 160, 161, 162, 181, 185, 193, 195, 196, 207, 216, 217, 227, 231, 238, 251, 253, 271, 271, 284, 294, 295, 301, 307, 320, 320, 329, 351, 362, 391, 394, 402, 430, 437, 440, 449, 484, 517, 526, 562, 578], "ζ = 1/2": [-321, -321, -104, -104, 34, 34, 44, 44, 51, 51, 60, 60, 72, 72, 88, 88, 89, 89, 102, 102, 110, 110, 134, 134, 142, 142, 158, 158, 172, 172, 191, 191, 204, 204, 216, 216, 230, 230, 246, 246, 250, 250, 264, 264, 281, 281, 294, 294, 308, 308, 319, 319, 363, 363, 398, 398, 401, 401, 440, 440, 462, 462, 533, 533, 548, 548]}}, "density_of_states": {"bin_width_cm-1": 40, "percent_of_modes": [2, 12, 12, 9, 8, 8, 8, 7, 6, 5, 4, 4, 2, 3, 2], "percent_imaginary": 8.5}, "mean_frequency_cm-1": null, "zero_point_energy_meV_per_atom": null, "vibrational_entropy_J_per_K_mol_atoms": null, "isochoric_heat_capacity_J_per_K_mol_atoms": null}, "structure": {"cell": {"a": 7.931, "b": 10.955, "c": 7.758}, "sites": [["Bi", "4a", 0.0399, 0, 0], ["Bi", "8c", 0.2386, 0.2568, 0.7559], ["Te", "4a", 0.5036, 0, 0], ["O", "4b", 0, 0.1306, 0.25], ["O", "4b", 0, 0.5515, 0.25], ["O", "4b", 0, 0.8583, 0.25], ["O", "8c", 0.1711, 0.37, 0.0429], ["O", "8c", 0.2096, 0.3831, 0.4597]], "relaxed_in": "r²SCAN", "starting_structure": "a calculated one from the Alexandria database"}, "ground_state": {"method": "r²SCAN", "program": "our DFT code", "energy_above_hull_meV_per_atom": 136, "magnetic_order": "none"}, "notes_on_the_results": {"notes": ["The imaginary modes weren't calculated again with more k-points, although too few can make one where the bands are steep.", "There are imaginary modes at 6 of the 6 wavevectors that were calculated. The lowest calculated mode is 643i cm⁻¹ at Γ. It has 98% of its kinetic energy on O. O moves furthest. So the crystal, as calculated, would distort at 0 K.", "The sums over the modes don't count as values, since they need every mode to be real. With every imaginary mode, which is 8.5% of all, taken as a real one of the same size, the sums over the zone give a mean frequency of 233 cm⁻¹, a zero-point energy of 43.4 meV per atom, and at 298 K an entropy of 29.8 and a heat capacity of 21.9 J/(K·mol of atoms).", "It's calculated as a metal, without LO–TO splitting, so if the real crystal has a gap, the top of each band of modes may be too low.", "The remaining notes are on the crystal's structure and ground state.", "The ground state's Fermi level lies about 0.5 eV above a gap of about 0.7 eV, with 2 electrons between them for every 22 atoms."]}, "run_times": {"this_property": ["Our DFT code, r²SCAN single point (22 atoms, 128 k-points): 62 s on 4 vCPUs (AMD EPYC).", "Our DFT code, r²SCAN single point, 157 runs: from 13 s (22 atoms, 128 k-points) to 2.0 min (44 atoms, 64 k-points) on 16 vCPUs, summing to 2.9 h.", "phonopy, phonon spectrum and thermal properties from given force constants (22 atoms): 2 s on 4 vCPUs (Intel Xeon).", "phonopy, phonon density of states from given force constants (22 atoms): 1 s on 4 vCPUs (Intel Xeon).", "phonopy, phonon dispersion from given force constants (22 atoms): 1 s on 4 vCPUs (Intel Xeon).", "Together these used 47 vCPU-hours."]}}